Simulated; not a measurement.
{"formula": "MnZrO3", "space_group": "P6_3cm", "property": "Bader charges", "method": {"name": "r²SCAN+U (U = 1.7 eV on Mn), with Bader's analysis of the density", "program": "our DFT code", "known_error": "In our tests on over 100 crystals, our DFT code's and VASP's mean charges of an element differed by 0.01 e in the median, and by about 0.3 e at most, in perchlorates, where our DFT code's match a calculation with all the electrons."}, "notes": ["A Bader charge is not an oxidation state: in a salt it's usually smaller, and in an alloy it also counts how the atoms share the space.", "Our own script averages the atoms' charges, and gives any maximum of the density on a bond between two like atoms of a non-metal or metalloid to those atoms.", "The remaining notes are on the crystal's structure and ground state.", "In our tests on oxides of divalent Mn or Ni, the gap in r²SCAN with a U was mostly too narrow, by up to 1.8 eV.", "r²SCAN+U can choose the wrong magnetic order, or give one to a crystal that really has none."], "caution": "The crystal's structure or ground state is in some doubt; see the notes after the results.", "structure": {"cell": {"a": 5.915, "c": 12.103}, "sites": [["Mn", "6c", 0.3364, 0, 0], ["Zr", "2a", 0, 0, 0.2163], ["Zr", "4b", "1/3", "2/3", 0.2742], ["O", "2a", 0, 0, 0.0451], ["O", "4b", "1/3", "2/3", 0.4492], ["O", "6c", 0.2926, 0, 0.8168], ["O", "6c", 0.3749, 0, 0.1764]], "relaxed_in": "r²SCAN+U (U = 1.7 eV on Mn)", "starting_structure": "a calculated one from the Alexandria database"}, "values": {"mean_charges_e": {"Mn": 1.5, "Zr": 2.66, "O": -1.39}, "mean_basin_volumes_Å3": {"Mn": 11.1, "Zr": 10.1, "O": 13.3}}, "ground_state": {"method": "r²SCAN+U", "program": "our DFT code", "energy_above_hull_meV_per_atom": 10, "magnetic_order": "ferrimagnetic", "kind_of_order_is_decided_in_this_method": false}, "notes_on_the_results": {"notes": ["The remaining notes are on the crystal's structure and ground state.", "The magnetic order is undecided, since the lowest states are too close to rank with confidence.", "The gap depends on the order: in r²SCAN+U and on the same k-points, another state, with opposed spins and no net moment, has a gap that is 0.08 eV wider.", "A non-collinear magnetic order, of which none was calculated, is likely to be lower."]}, "run_times": {"this_property": ["Our DFT code, r²SCAN+U single point with Bader charges (30 atoms, 144 k-points, spin-polarised): 93 s on 16 vCPUs (Intel Xeon)."]}}